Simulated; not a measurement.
{"formula": "SnGeTe2", "space_group": "R3m", "property": "vacancy", "of": {"defect": "Ge vacancy", "ends_as": "Sn on Ge's site, 4.6 Å from a vacancy of Sn", "charge": 0}, "method": {"name": "r²SCAN+rVV10 supercell, relaxed in a fixed cell", "program": "dft", "known_error": "In 25 pure metals the vacancy's energy was 0.3 eV from the measured one on average and up to 1.1 eV off, and five vacancies other than O's in compounds with a gap were 0.2 to 1.1 eV too low; no alloy or metallic compound was checked, and of magnetic compounds only two oxides, whose O vacancies were 0.3 and 0.9 eV too high."}, "notes": ["It is in a supercell of 64 atoms that repeats every 12.7 Å.", "This functional tends to spread holes that may really be localised, with a distortion and a deep level, and no starting structure was made to localise a single one.", "Only the neutral defect was calculated, though in a crystal with a gap a charged one may cost less.", "The values leave out spin–orbit coupling.", "The remaining notes are on the crystal's structure and ground state.", "With spin–orbit coupling a gap in r²SCAN+rVV10 is usually too narrow, so it needn't be nearer the real one than the gap without."], "caution": "Some of these results are doubtful; see the notes after them.", "values": {"formation_energy_with_its_atom_put_in_its_element_eV": -0.4, "the_same_with_no_atom_moved_eV": 0.16, "element_as": "Ge (space group Fd-3m)", "change_of_net_moment_muB": 0.0}, "structure": {"cell": {"a": 4.184, "c": 24.708}, "sites": [["Sn", "3a", 0, 0, 0], ["Ge", "3a", 0, 0, 0.1752], ["Te", "3a", 0, 0, 0.5974], ["Te", "3a", 0, 0, 0.7841]], "relaxed_in": "r²SCAN+rVV10", "starting_structure": "a calculated one from the Alexandria database"}, "ground_state": {"method": "r²SCAN+rVV10", "program": "dft", "energy_above_hull_meV_per_atom": 63, "magnetic_order": "none"}, "notes_on_the_results": {"notes": ["Since its energy is below zero, the perfect crystal would give up some Ge to the element.", "Relaxing moves the nearest atoms: 6 Te by 0.02 to 0.16 Å outwards. One Sn atom moves into the empty site and leaves its own, so the defect is an antisite, 4.6 Å from a vacancy of Sn. The distances that shorten by 0.4 Å or more, to under 3.6 Å, are 1 Sn–Te from 5.34 to 2.96 Å, 2 Sn–Te from 6.78 to 2.97 Å and 1 Sn–Te from 5.13 to 3.30 Å.", "The crystal's gap in r²SCAN+rVV10 is 0.13 eV, and the vacancy leaves 2.0 holes in the valence band or near it. Electrons or holes crowd the band of so small a cell, and an estimate of that, 0.32 eV, has been taken off the energy. Even so, the vacancy's energy can lie 0.5 eV from a lone one's.", "One Te lies 9.0 Å away, about as far as the supercell reaches, yet its bond to one Ge, which is 6.2 Å from the defect, goes from 2.81 to 3.00 Å. So the distortion may be that of the defect and its copies together, and a lone one's may differ. Those distances are from the nearer of the moved atom's old and new sites. A learned potential (PET-OMat) gave DFT its first guess, and found no other low minimum by pushing the atoms around this vacancy. Three further starting structures for DFT had a new bond between two of the vacancy's anions. Those gave no clearly lower form. The potential also relaxed nearby atoms of other elements into the empty site. Only its lowest result was a further starting structure for DFT, with one Sn moved in from 4.6 Å away. That led to the lowest form. No run began with a new bond between the anions around the site that the Sn left, which might lower the form with the moved Sn. A form with the site still empty could persist behind a barrier, which wasn't calculated. Such a search can miss a still lower form. Also relaxed: the same site from its first guess, 0.26 eV higher (its largest move is Te's 0.18 Å).", "The remaining notes are on the crystal's structure and ground state.", "Another structure of this formula, one from Alexandria in space group R-3m, lies 27 meV per atom below the crystal.", "In r²SCAN+rVV10, a gap as narrow as this crystal's is often half the real one, or less."]}, "run_times": {"this_property": ["The learned potential PET-OMat, relaxations of a supercell with a vacancy (63 atoms, 1 defect position): 46 s on 16 vCPUs (AMD EPYC).", "r²SCAN+rVV10 relaxation in a fixed cell, 6 runs (9 k-points): from 67 s (63 atoms, 5 steps) to 3.5 min (63 atoms, 6 steps) on 16 vCPUs, summing to 14 min.", "r²SCAN+rVV10 single point, 15 runs (63 atoms): from 34 s (9 k-points) to 4.4 min (3×3×3 k-mesh) on 16 vCPUs, summing to 32 min.", "r²SCAN+rVV10 single point, 2 runs (4 atoms): 6 s (144 k-points) and 10 s (432 k-points) on 4 vCPUs (AMD EPYC).", "Together these used 12 vCPU-hours.", "Its runs, timed or not, include those on the perfect crystal, but not any shared ones behind its element's energy.", "Besides those, the learned potential PET-OMat, relaxations with an atom of another element moved into the empty site: 7 min on 16 vCPUs (AMD EPYC), for 64 vacancies at once."]}}